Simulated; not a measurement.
{"series": "The ions of MH(PF3)2, in the gas", "what_changes": "the central atom, M", "about": "These values are gathered from the members' own records, and the series may have further members that aren't given here. A pair of members is compared in the methods that have both. The methods disagree on it if two put it in opposite orders, each by more than any stated margin, and it's otherwise too close to tell if one is within that margin. Signs are counted likewise. A percentage is null where the mean size is within the margin. Agreement between methods doesn't show that they're right.", "quantities": [{"quantity": "the vertical ionisation energy, in eV", "methods_and_checks": ["Single points in PySCF, in a triple-zeta basis with diffuse functions (quadruple zeta for CCSD(T)), on ωB97X-D3(BJ) structures, with a shared spin–orbit shift and, unless the value is vertical, zero-point energy. A member may never have been made. The check that follows covers only the members that are marked as within it. On 24 measured vertical ionisation energies of transition metals' compounds (d⁰ and d¹⁰ halides and oxides, metallocenes and two carbonyls), ωB97M-V is off by a mean of 0.22 eV (2.3%), which passes the limit of 5% that was set beforehand, as do its trends."], "members": [{"member": "RuH(PF3)2", "ωB97M-V": 7.7, "PBE0-D3(BJ)": 7.76, "r²SCAN-D4": 7.69, "B2GP-PLYP-D3(BJ)": 7.83}, {"member": "RhH(PF3)2", "ωB97M-V": 8.84, "PBE0-D3(BJ)": 8.84, "r²SCAN-D4": 8.86, "B2GP-PLYP-D3(BJ)": 9.13}, {"member": "IrH(PF3)2", "ωB97M-V": 8.88, "PBE0-D3(BJ)": 8.96, "r²SCAN-D4": 8.9, "B2GP-PLYP-D3(BJ)": 9.21}], "agreement": {"margin": 0.05, "all methods": {"on_each_member's_sign": {"agree": 3, "disagree": 0}, "on_each_pair's_order": {"agree": 2, "disagree": 0, "too_close_to_tell": 1}}, "PBE0-D3(BJ) against ωB97M-V": {"on_each_member's_sign": {"agree": 3, "disagree": 0}, "on_each_pair's_order": {"agree": 2, "disagree": 0, "too_close_to_tell": 1}, "mean_difference": 0.0467, "mean_absolute_difference_as_percent_of_the_mean_size": 0.6, "mean_absolute_difference_in_changes_between_members_as_percent_of_their_mean_size": 6.8}, "r²SCAN-D4 against ωB97M-V": {"on_each_member's_sign": {"agree": 3, "disagree": 0}, "on_each_pair's_order": {"agree": 2, "disagree": 0, "too_close_to_tell": 1}, "mean_difference": 0.01, "mean_absolute_difference_as_percent_of_the_mean_size": 0.2, "mean_absolute_difference_in_changes_between_members_as_percent_of_their_mean_size": 2.5}, "B2GP-PLYP-D3(BJ) against ωB97M-V": {"on_each_member's_sign": {"agree": 3, "disagree": 0}, "on_each_pair's_order": {"agree": 2, "disagree": 0, "too_close_to_tell": 1}, "mean_difference": 0.25, "mean_absolute_difference_as_percent_of_the_mean_size": 3.0, "mean_absolute_difference_in_changes_between_members_as_percent_of_their_mean_size": 16.9}}}, {"quantity": "the adiabatic ionisation energy, in eV", "methods_and_checks": ["Single points in PySCF, in a triple-zeta basis with diffuse functions (quadruple zeta for CCSD(T)), on ωB97X-D3(BJ) structures, with a shared spin–orbit shift and, unless the value is vertical, zero-point energy. A member may never have been made. Each ion has the lowest form that any start reached. Other isomers weren't searched for, and may lie lower. The check that follows covers only the members that are marked as within it. On 23 measured adiabatic ionisation energies of transition metals' compounds (small oxides, carbonyls, Cp compounds and three monofluorides), ωB97M-V is off by a mean of 0.22 eV (2.9%), which passes the limit of 5% that was set beforehand, as do its trends."], "members": [{"member": "RuH(PF3)2", "ωB97M-V": 7.11, "PBE0-D3(BJ)": 7.13, "r²SCAN-D4": 7.11, "B2GP-PLYP-D3(BJ)": 7.14}, {"member": "RhH(PF3)2", "ωB97M-V": 7.92, "PBE0-D3(BJ)": 7.92, "r²SCAN-D4": 8.01, "B2GP-PLYP-D3(BJ)": 8.19}, {"member": "IrH(PF3)2", "ωB97M-V": 7.85, "PBE0-D3(BJ)": 7.94, "r²SCAN-D4": 8.01, "B2GP-PLYP-D3(BJ)": 8.14}], "agreement": {"margin": 0.05, "all methods": {"on_each_member's_sign": {"agree": 3, "disagree": 0}, "on_each_pair's_order": {"agree": 2, "disagree": 0, "too_close_to_tell": 1}}, "PBE0-D3(BJ) against ωB97M-V": {"on_each_member's_sign": {"agree": 3, "disagree": 0}, "on_each_pair's_order": {"agree": 2, "disagree": 0, "too_close_to_tell": 1}, "mean_difference": 0.0367, "mean_absolute_difference_as_percent_of_the_mean_size": 0.5, "mean_absolute_difference_in_changes_between_members_as_percent_of_their_mean_size": 11.1}, "r²SCAN-D4 against ωB97M-V": {"on_each_member's_sign": {"agree": 3, "disagree": 0}, "on_each_pair's_order": {"agree": 2, "disagree": 0, "too_close_to_tell": 1}, "mean_difference": 0.0833, "mean_absolute_difference_as_percent_of_the_mean_size": 1.1, "mean_absolute_difference_in_changes_between_members_as_percent_of_their_mean_size": 19.8}, "B2GP-PLYP-D3(BJ) against ωB97M-V": {"on_each_member's_sign": {"agree": 3, "disagree": 0}, "on_each_pair's_order": {"agree": 2, "disagree": 0, "too_close_to_tell": 1}, "mean_difference": 0.197, "mean_absolute_difference_as_percent_of_the_mean_size": 2.6, "mean_absolute_difference_in_changes_between_members_as_percent_of_their_mean_size": 32.1}}}, {"quantity": "the adiabatic electron affinity, in eV", "methods_and_checks": ["Single points in PySCF, in a triple-zeta basis with diffuse functions (quadruple zeta for CCSD(T)), on ωB97X-D3(BJ) structures, with a shared spin–orbit shift and, unless the value is vertical, zero-point energy. A member may never have been made. Each ion has the lowest form that any start reached. Other isomers weren't searched for, and may lie lower. The check that follows covers only the members that are marked as within it. On 36 measured adiabatic electron affinities of transition metals' compounds (mostly oxides and carbonyls, with only two halides), ωB97M-V is off by a mean of 0.20 eV (9.8%), which passes the limit of 12% that was set beforehand, as do its trends."], "members": [{"member": "RuH(PF3)2", "ωB97M-V": 2.16, "PBE0-D3(BJ)": 2.14, "r²SCAN-D4": 2.18, "B2GP-PLYP-D3(BJ)": 2.45}, {"member": "RhH(PF3)2", "ωB97M-V": 1.7, "PBE0-D3(BJ)": 1.76, "r²SCAN-D4": 1.9, "B2GP-PLYP-D3(BJ)": 1.83}, {"member": "IrH(PF3)2", "ωB97M-V": 2.1, "PBE0-D3(BJ)": 2.12, "r²SCAN-D4": 2.23, "B2GP-PLYP-D3(BJ)": 2.2}], "agreement": {"margin": 0.05, "all methods": {"on_each_member's_sign": {"agree": 3, "disagree": 0}, "on_each_pair's_order": {"agree": 2, "disagree": 0, "too_close_to_tell": 1}}, "PBE0-D3(BJ) against ωB97M-V": {"on_each_member's_sign": {"agree": 3, "disagree": 0}, "on_each_pair's_order": {"agree": 2, "disagree": 0, "too_close_to_tell": 1}, "mean_difference": 0.02, "mean_absolute_difference_as_percent_of_the_mean_size": 1.7, "mean_absolute_difference_in_changes_between_members_as_percent_of_their_mean_size": 17.4}, "r²SCAN-D4 against ωB97M-V": {"on_each_member's_sign": {"agree": 3, "disagree": 0}, "on_each_pair's_order": {"agree": 2, "disagree": 0, "too_close_to_tell": 1}, "mean_difference": 0.117, "mean_absolute_difference_as_percent_of_the_mean_size": 5.9, "mean_absolute_difference_in_changes_between_members_as_percent_of_their_mean_size": 39.1}, "B2GP-PLYP-D3(BJ) against ωB97M-V": {"on_each_member's_sign": {"agree": 3, "disagree": 0}, "on_each_pair's_order": {"agree": 3, "disagree": 0}, "mean_difference": 0.173, "mean_absolute_difference_as_percent_of_the_mean_size": 8.7, "mean_absolute_difference_in_changes_between_members_as_percent_of_their_mean_size": 41.3}}}, {"quantity": "the peak of the total cross section for ionisation by electrons, in Å²", "methods_and_checks": ["The binary-encounter-Bethe (BEB) model, on PySCF's Hartree–Fock orbitals with its threshold moved to DFT's ionisation energy, or on G₀W₀'s levels from ωB97X-D3(BJ). Both have core potentials beyond Ne. On 1 measured peak cross section of a transition metal's compound, BEB on Hartree–Fock's levels is off by 0.30 Å² (2.0%), but that is too few to judge."], "members": [{"member": "RuH(PF3)2", "BEB on Hartree–Fock's levels": 15.4, "BEB on G₀W₀'s levels": 18.9}, {"member": "RhH(PF3)2", "BEB on Hartree–Fock's levels": 15.6, "BEB on G₀W₀'s levels": 18.9}, {"member": "IrH(PF3)2", "BEB on Hartree–Fock's levels": 16.3, "BEB on G₀W₀'s levels": 19.3}], "agreement": {"BEB on G₀W₀'s levels against BEB on Hartree–Fock's levels": {"on_each_member's_sign": {"agree": 3, "disagree": 0}, "on_each_pair's_order": {"agree": 2, "disagree": 0, "too_close_to_tell": 1}, "mean_difference": 3.27, "mean_absolute_difference_as_percent_of_the_mean_size": 20.7, "mean_absolute_difference_in_changes_between_members_as_percent_of_their_mean_size": 55.6}}}, {"quantity": "the mean static electronic polarisability, in Å³", "methods_and_checks": ["ωB97M-V without its VV10 term, in PySCF, with all electrons in x2c-TZVPPall and diffuse functions. The polarisability is the electronic part alone, from the dipole in small static fields. The check that follows covers only the members that are marked as within it. On 16 measured polarisabilities (of hydrides, halides, three metallocenes and OsO4), ωB97M-V is off by a mean of 0.31 Å³ (3.6%), which passes the limit of 6% that was set beforehand, as do its trends."], "members": [{"member": "RuH(PF3)2", "ωB97M-V": 12.8}, {"member": "RhH(PF3)2", "ωB97M-V": 12.9}, {"member": "IrH(PF3)2", "ωB97M-V": 13.3}]}]}